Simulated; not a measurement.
{"formula": "C10H12ClNO", "space_group": "P-1", "property": "refractive index and optical absorption", "method": {"name": "r²SCAN+rVV10 by independent particles, moved to HSE06's gap, without excitons, local fields, phonons or spin–orbit coupling", "program": "dft", "known_error": "In our tests on three crystals of molecules or rare-gas atoms the refractive index was 6 to 9% too high, partly because their relaxed cells are denser than the measured ones."}, "notes": ["Local fields, which are strong in a molecule or a molecular ion, would lower the index most along its bonds, and can halve the birefringence, though they hardly changed a carbonate's.", "The onsets rest on HSE06's gap, which is too narrow in such crystals, and leave out excitons, which lower a real edge and so take back much of that error, or reverse it. In our two tests, that gap lay 0.3 and 0.4 eV above the measured edge of absorption.", "Coordinates of k are in the reciprocal axes of the conventional cell.", "The remaining notes are on the crystal's structure and ground state.", "In a crystal of molecules, the gap in r²SCAN+rVV10 was typically 35 to 45% narrower than by G₀W₀ in our tests."], "values": {"refractive_index_at_long_wavelengths": 1.73, "electronic_permittivity": 3.01, "refractive_index_at_589_nm": 1.77, "refractive_index_at_589_nm_by_polarisation": {"at 41° from b": 1.58, "at 37° from a": 1.82, "at 53° from c": 1.9}, "birefringence_at_long_wavelengths": 0.287, "birefringence_at_589_nm": 0.325, "abbe_number": 26, "onset_of_direct_absorption_at_1_per_μm_eV": 4.68, "onset_above_band_gap_eV": 0.27, "onset_of_direct_absorption_at_10_per_μm_eV": 4.77, "direct_absorption_at_589_nm_per_μm": 0, "efficiency_of_an_ideal_solar_cell_0.5_μm_thick_by_direct_absorption_percent": 0.0}, "structure": {"cell": {"a": 4.671, "b": 9.923, "c": 10.802, "alpha": 68.63, "beta": 87.86, "gamma": 80.13}, "sites": [["C", "2i", 0.0044, 0.0883, 0.1316], ["C", "2i", 0.0367, 0.6721, 0.5336], ["C", "2i", 0.0372, 0.9061, 0.3514], ["C", "2i", 0.142, 0.9541, 0.2222], ["C", "2i", 0.1997, 1.0107, 0.6132], ["C", "2i", 0.2317, 0.5453, 0.6367], ["C", "2i", 0.2324, 0.8264, 0.8346], ["C", "2i", 0.3342, 0.8788, 0.7056], ["C", "2i", 0.3719, 0.6805, 0.9317], ["C", "2i", 0.3923, 0.8633, 0.1831], ["H", "2i", 0.0847, 0.1268, 0.031], ["H", "2i", 0.2377, 0.597, 0.9424], ["H", "2i", 0.2735, 0.0495, 0.5122], ["H", "2i", 0.3272, 0.466, 0.5921], ["H", "2i", 0.3999, 0.7579, 0.4599], ["H", "2i", 0.3653, 0.7482, 0.2184], ["H", "2i", 0.4054, 0.5817, 0.6739], ["H", "2i", 0.4103, 0.9023, 0.0753], ["H", "2i", 0.4017, 0.1331, 0.7742], ["H", "2i", 0.5843, 0.6443, 0.8981], ["H", "2i", 0.5203, 0.8149, 0.6777], ["H", "2i", 0.5984, 0.3167, -0.0304], ["O", "2i", 0.2277, 0.3237, 0.4718], ["N", "2i", 0.1789, 0.7738, 0.4488], ["Cl", "2i", 0.028, 0.4509, 0.7742]], "relaxed_in": "r²SCAN+rVV10", "starting_structure": "a measured one from the Crystallography Open Database"}, "ground_state": {"method": "r²SCAN+rVV10", "program": "dft", "energy_above_hull_meV_per_atom": 180, "magnetic_order": "none"}, "notes_on_the_results": {"notes": ["Every transition is moved up by 0.82 eV, which makes the least direct gap 4.65 eV, as in HSE06. The band gap in HSE06 is 4.41 eV, and without phonons nothing is absorbed between the two.", "The transition across r²SCAN+rVV10's least direct gap, at the zone-boundary point k = (0, 0.5, 0.5), is forbidden or nearly so: its Kane energy 2|p|²/m is under 0.01 eV. The first transition at that point whose mean Kane energy is 1 eV or more lies 0.83 eV higher.", "Some polarisation reaches 1 per μm at 4.66 eV, and at 5.02 eV all of them do, a spread of 0.36 eV. The first polarisation lies at 37° from b and the last at 39° from c, 88° apart.", "Up to 12 eV, the mean ε₂, smoothed by 0.1 eV, has peaks of 2.9 at 5.4 eV, 3.2 at 5.7 eV, 0.64 at 7.6 eV and 2.7 at 11.3 eV.", "The remaining notes are on the crystal's structure and ground state.", "Its volume ends 10% smaller than in the measured structure from which it began. The calculation leaves out thermal and zero-point expansion."]}, "run_times": {"this_property": ["HSE06 single point with band energies (50 atoms, 16 k-points, bands at 5 k-points): 27 s on 16 vCPUs (AMD EPYC).", "r²SCAN+rVV10 single point with independent-particle optics (50 atoms, 48 k-points, 186 bands, k·p interpolation between the k-points): 35 s on 16 vCPUs (AMD EPYC).", "r²SCAN+rVV10 single point with independent-particle optics (50 atoms, 48 k-points, 1 k-point for the optics, 74 empty bands): 30 s on 16 vCPUs (AMD EPYC).", "Together these used 25 vCPU-minutes."]}}